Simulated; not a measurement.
{"formula": "C6H4N2S2", "space_group": "P2_1/c", "property": "orbital make-up of the electronic states", "method": {"name": "r²SCAN+rVV10, with Löwdin's projections of the states", "program": "our DFT code", "known_error": "In our tests on 61 crystals, our DFT code and VASP agreed within 0.05 eV on a centre and 1 point on a share nine times in ten, but another choice of orbitals often changes a share by 10 to 60% of itself, and typically moves a centre by 0.1 eV, or by 0.3 for an early metal's d and 0.7 for a metal's p."}, "notes": ["Our DFT code projects the states on free atoms' orbitals, made orthogonal by Löwdin's method, and our own script averages over energy, so counts and shares are approximate.", "A shell's centre is the mean energy of the middle 80% of its filled states, over all its element's atoms, and its marks are the means around their 10% and 90% points. Its count includes its share of the bonds, so a formally empty shell has one too.", "What a shell has below the lowest energy that is counted, as in the 2s bands of N, O and F, is left out, so its count can be short.", "Energies are from the valence-band top, and states are counted down to −12 eV. A shell may have gaps between its marks, so its centre is a mean and needn't be a level. Weight in a distant band can pull a mark far out, and the centre too.", "The shares of the highest filled and the lowest empty state are means over any states that are degenerate with them. Those within 0.3 eV can differ, since a flatter band nearby can outweigh that state.", "The rest of the states lies in shells that aren't named, such as most elements' outer s, or in no orbital, as between the atoms.", "The remaining notes are on the crystal's structure and ground state.", "In a crystal of molecules, the gap in r²SCAN+rVV10 was typically 35 to 45% narrower than by G₀W₀ in our tests."], "values": {"filled_shells": {"C 2p": {"electrons_per_atom": 2.7, "centre_eV": -5.2, "lower_mark_eV": -9.6, "upper_mark_eV": -0.7}, "H 1s": {"electrons_per_atom": 0.7, "centre_eV": -6.66, "lower_mark_eV": -9.8, "upper_mark_eV": -3.8}, "N 2p": {"electrons_per_atom": 3.5, "centre_eV": -3.69, "lower_mark_eV": -9.0, "upper_mark_eV": -1.3}, "S 3p": {"electrons_per_atom": 3.8, "centre_eV": -3.62, "lower_mark_eV": -7.8, "upper_mark_eV": -1.3}}, "shares_within_0.3_eV_of_the_valence_band_top_percent": {"C 2p": 92, "N 2p": 6, "S 3p": 1, "the rest": 1}, "shares_within_0.3_eV_of_the_conduction_band_bottom_percent": {"C 2p": 69, "S 3p": 21, "N 2p": 3, "the rest": 7}, "shares_of_the_highest_filled_state_percent": {"C 2p": 90, "N 2p": 7, "S 3p": 1, "the rest": 1}, "shares_of_the_lowest_empty_state_percent": {"C 2p": 69, "S 3p": 21, "N 2p": 2, "H 1s": 1, "the rest": 7}}, "structure": {"cell": {"a": 8.627, "b": 3.748, "c": 12.848, "beta": 126.96}, "sites": [["C", "4e", 0.0769, 0.0669, 0.4988], ["C", "4e", 0.0824, 0.105, 0.3945], ["C", "4e", 0.3751, 0.1936, 0.0463], ["H", "4e", 0.037, 0.5364, 0.2049], ["H", "4e", 0.481, 0.5856, 0.4079], ["N", "4e", 0.2504, 0.2388, 0.4221], ["S", "4e", 0.2942, 0.2137, 0.6375]], "relaxed_in": "r²SCAN+rVV10", "starting_structure": "a measured one from the Crystallography Open Database"}, "ground_state": {"method": "r²SCAN+rVV10", "program": "our DFT code", "energy_above_hull_meV_per_atom": 270, "magnetic_order": "none"}, "notes_on_the_results": {"notes": ["The remaining notes are on the crystal's structure and ground state.", "Its volume ends 6% smaller than in the measured structure from which it began. The calculation leaves out thermal and zero-point expansion."]}, "run_times": {"this_property": ["Our DFT code, r²SCAN+rVV10 single point with density of states (28 atoms, 63 k-points, 630-point k-mesh for the density of states): 47 s on 16 vCPUs (Intel Xeon)."]}}